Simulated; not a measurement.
{"formula": "NbHTe2", "space_group": "R3m", "property": "refractive index and optical absorption", "method": {"name": "r²SCAN+rVV10 by independent particles, moved to HSE06's gap, without excitons, local fields, phonons or spin–orbit coupling", "program": "dft", "known_error": "In our tests on 54 crystals with direct gaps over 1.2 eV, it missed the refractive index measured below the gap by 3% on average, while Abbe numbers were about a quarter too high, and absorption near the edge was often only half the measured."}, "notes": ["Local fields would lower the index and the absorption most for light polarised perpendicular to its layers. In our tests on four layered semiconductors, that index less the one within the layers was 0.2 to 0.6 too high, so a large birefringence may be half the real one, and a small one many times too small or of the wrong sign.", "The onsets share the error of HSE06's gap. In our tests on 150 semiconductors to which it gave 1 to 4 eV, HSE06 missed the measured gap by 0.3 eV on average, and was up to about 1 eV too narrow in ionic ones.", "Coordinates of k are in the reciprocal axes of the conventional cell.", "The remaining notes are on the crystal's structure and ground state.", "Without spin–orbit coupling, a narrow gap in r²SCAN+rVV10 of a compound of Sb, Te, Hg or Tl can be too wide as well as too narrow."], "caution": "Some of these results are doubtful; see the notes after them.", "structure": {"cell": {"a": 3.592, "c": 22.12}, "sites": [["Nb", "3a", 0, 0, 0], ["H", "3a", 0, 0, 0.333], ["Te", "3a", 0, 0, 0.5791], ["Te", "3a", 0, 0, 0.754]], "relaxed_in": "r²SCAN+rVV10", "starting_structure": "a calculated one from the Alexandria database"}, "values": {"refractive_index_at_long_wavelengths": 3.61, "electronic_permittivity": 13.0, "refractive_index_at_589_nm": 4.76, "refractive_index_at_589_nm_by_polarisation": {"across c": 5.08, "along c": 4.04}, "birefringence_at_long_wavelengths": 0.359, "birefringence_at_589_nm": 1.044, "abbe_number": null, "onset_of_direct_absorption_at_1_per_μm_eV": 2.06, "onset_above_band_gap_eV": 0.54, "onset_of_direct_absorption_at_10_per_μm_eV": 2.18, "direct_absorption_at_589_nm_per_μm": 5.2, "efficiency_of_an_ideal_solar_cell_0.5_μm_thick_by_direct_absorption_percent": 14.7}, "ground_state": {"method": "r²SCAN+rVV10", "program": "dft", "energy_above_hull_meV_per_atom": 0, "magnetic_order": "none"}, "notes_on_the_results": {"notes": ["Every transition is moved up by 0.38 eV, which makes the least direct gap 2.06 eV, as in HSE06. The band gap in HSE06 is 1.52 eV, and without phonons nothing is absorbed between the two.", "The transition across r²SCAN+rVV10's least direct gap, at a point near k = (0.19, 0.19, 0), is allowed: its Kane energy 2|p|²/m is 1.46 eV, as a mean over polarisations (2.0 across c and 0.40 along c).", "The polarisations' onsets lie close together: their spread, from where one reaches 1 per μm to where all do, is 0.02 eV.", "Up to 9 eV, the mean ε₂, smoothed by 0.1 eV, has a peak of 27 at 4.0 eV.", "Light of 589 nm lies above the direct gap, so the index there is the real part of a complex one, which we haven't tested and which can change fast with the wavelength. The mean index rises by 0.7021 from 656 to 486 nm, for an Abbe number of 5.4, which doesn't count, since the crystal absorbs at or near those wavelengths.", "Sunlight (AM1.5G) offers 28.4 mA/cm² above the band gap of 1.52 eV, of which a film 500 nm thick on a mirror, with no reflection at its front, absorbs 13.3 by direct transitions. With only the radiative loss of a perfect absorber with that gap, a film's efficiency would be 14.7%. With so indirect a gap a real film also absorbs with a phonon's help, as silicon does, and could be far more efficient.", "Spin–orbit coupling, which is left out, narrows the least direct gap by 0.17 eV, and may move the onsets by as much. The absorption at 589 nm could then be much stronger."]}, "run_times": {"this_property": ["HSE06 single point with band energies (4 atoms, 256 k-points, bands at 4 k-points): 20 s on 16 vCPUs (AMD EPYC).", "r²SCAN+rVV10 single point with independent-particle optics (4 atoms, 242 k-points, 121-point k-mesh for the optics, 45 bands, k·p interpolation between the k-points): 12 s on 4 vCPUs (AMD EPYC).", "r²SCAN+rVV10 single point with independent-particle optics (4 atoms, 242 k-points, 1 k-point for the optics, 13 empty bands): 9 s on 4 vCPUs (AMD EPYC).", "Together these used 6.7 vCPU-minutes."]}}